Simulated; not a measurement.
{"formula": "Ge2SeS", "space_group": "R3m", "property": "phonon spectrum", "method": {"name": "harmonic phonons by finite displacements in r²SCAN+rVV10", "program": "The DFT code for the forces and phonopy 4.13 for the interpolation, with our own scripts for the force constants and sums", "known_error": "In our tests of r²SCAN on insulators without moments, the highest optical frequency at Γ, without any longitudinal shift, was typically 1.3% from the measured one (91 crystals) and the entropy at 298 K 1.2% (62), with nine in ten within about 6 and 4%, but one soft polar mode was 30% too low."}, "notes": ["The force constants are from frozen waves at 8 distinct wavevectors, on a superlattice that is at least 14 Å across.", "The LO–TO splitting is from Born charges and ε∞ found by perturbation theory with r²SCAN.", "The optical frequencies at Γ are without the shift of the longitudinal modes.", "The sums over the modes are given whether or not the crystal survives to each temperature, and leave out anharmonicity and thermal expansion.", "An instability between the calculated wavevectors could be missed, as could a weak one to a uniform strain.", "The Debye temperature is that of a Debye spectrum with the same mean frequency, and can lie far from the usual one, which rests on the sound waves.", "Wavevectors q are in the reciprocal axes of the conventional cell."], "caution": "Some of these results are doubtful; see the notes after them.", "values": {"has_imaginary_modes": false, "highest_frequency_cm-1": 355, "optical_frequencies_at_gamma_cm-1": [34, 34, 56, 189, 189, 228, 228, 279, 350], "highest_longitudinal_frequency_at_gamma_cm-1": 355, "frequencies_at_zone_boundary_cm-1": {"q = (1/2, 0, 1/2)": [13, 69, 80, 88, 104, 123, 184, 210, 214, 242, 262, 311], "q = (0, 0, 3/2)": [22, 22, 27, 27, 32, 44, 189, 189, 228, 228, 283, 355], "q = (0, 1/2, 1)": [52, 66, 72, 89, 102, 124, 184, 209, 215, 242, 264, 311]}, "dispersion_cm-1": {"(ζ, 0, 0)": {"ζ = 0": [0, 0, 0, 34, 34, 56, 189, 198, 228, 266, 279, 350], "ζ = 3/8*": [22, 67, 68, 83, 106, 122, 184, 212, 212, 243, 264, 312], "ζ = 3/4": [23, 44, 58, 66, 95, 107, 185, 212, 219, 248, 271, 321], "ζ = 9/8": [17, 34, 39, 47, 62, 66, 187, 204, 225, 254, 272, 341], "ζ = 3/2": [52, 66, 72, 89, 102, 124, 184, 209, 215, 242, 264, 311]}, "(ζ, ζ, 0)": {"ζ = 0": [0, 0, 0, 34, 34, 56, 189, 198, 228, 266, 279, 350], "ζ = 1/6*": [18, 42, 77, 84, 95, 109, 187, 213, 219, 242, 275, 310], "ζ = 1/4": [29, 64, 99, 100, 114, 118, 194, 212, 220, 231, 271, 286], "ζ = 1/3*": [46, 74, 100, 109, 118, 125, 201, 208, 217, 241, 264, 272], "ζ = 1/2": [52, 66, 72, 89, 102, 124, 184, 209, 215, 242, 264, 311]}, "(0, 0, ζ)": {"ζ = 0": [0, 0, 0, 34, 34, 56, 189, 189, 228, 228, 283, 355], "ζ = 3/8*": [7, 7, 10, 34, 34, 55, 189, 189, 228, 228, 283, 355], "ζ = 3/4*": [13, 13, 19, 32, 32, 52, 189, 189, 228, 228, 283, 355], "ζ = 9/8*": [19, 19, 28, 29, 29, 47, 189, 189, 228, 228, 283, 355], "ζ = 3/2": [22, 22, 27, 27, 32, 44, 189, 189, 228, 228, 283, 355]}}, "density_of_states": {"bin_width_cm-1": 20, "percent_of_modes": [2, 7, 7, 10, 9, 11, 4, 0, 0, 8, 13, 7, 4, 9, 2, 4, 1, 0]}, "mean_frequency_cm-1": 157, "mean_frequency_by_element_cm-1": {"Ge": 136, "Se": 142, "S": 215}, "debye_temperature_of_the_mean_frequency_K": 302, "widest_gap_cm-1": 58, "branch_groups": [{"branches": 6, "range_cm-1": [0, 125], "kinetic_energy_percent": {"Ge": 63, "Se": 24, "S": 13}}, {"branches": 6, "range_cm-1": [183, 355], "kinetic_energy_percent": {"Ge": 37, "S": 37, "Se": 26}}], "zero_point_energy_meV_per_atom": 29.2, "vibrational_free_energy_meV_per_atom": {"50 K": 28, "100 K": 22, "200 K": -2, "298 K": -37, "600 K": -187, "1000 K": -444}, "vibrational_entropy_J_per_K_mol_atoms": {"50 K": 7.1, "100 K": 15.9, "200 K": 29.4, "298 K": 38.5, "600 K": 55.4, "1000 K": 68.0}, "isochoric_heat_capacity_J_per_K_mol_atoms": {"50 K": 9.2, "100 K": 16.3, "200 K": 21.9, "298 K": 23.5, "600 K": 24.6, "1000 K": 24.8}, "isochoric_specific_heat_at_298_K_J_per_g_K": 0.366, "mean_on_site_force_constant_N_per_m": {"Ge": 108, "Se": 122, "S": 103}, "rms_displacement_along_one_axis_at_298_K_Å": null, "rms_displacement_along_one_axis_at_0_K_Å": null, "rms_displacement_by_axis_at_298_K_Å": null}, "structure": {"cell": {"a": 3.591, "c": 26.787}, "sites": [["Ge", "3a", 0, 0, 0], ["Ge", "3a", 0, 0, 0.164], ["Se", "3a", 0, 0, 0.5513], ["S", "3a", 0, 0, 0.3819]], "relaxed_in": "r²SCAN+rVV10", "starting_structure": "a calculated one from the Alexandria database"}, "ground_state": {"method": "r²SCAN+rVV10", "program": "dft", "energy_above_hull_meV_per_atom": 96, "magnetic_order": "none"}, "notes_on_the_results": {"notes": ["No mode is imaginary at the wavevectors that were calculated. Between them the interpolation dips to 10i cm⁻¹ in a few modes, which is probably its own error. Calculated directly at q = (0, 1/8, 1), where it gave 9i, the lowest mode is 17 cm⁻¹.", "The zone's boundary is listed only where a wave doubles the cell. The softest mode there has 48% of its kinetic energy on Ge, 38% on Se and 14% on S.", "The displacements are unsettled and may be far off, and the sums at 50 to 200 K are less sure than the rest, since they rest on the longest waves, which the interpolation makes too soft.", "The dispersion's lines are in the reciprocal axes of the conventional cell, and run from Γ up to the wave that doubles the primitive cell. A point with * is interpolated, which is least sure for the lowest branches, and can make a real mode imaginary. At ζ = 0 the longitudinal modes have their shift for that direction. Here the interpolation may well make the lowest modes too soft.", "The remaining notes are on the crystal's structure and ground state.", "Another structure of this formula, one from the Materials Project in space group Pmc2_1, lies 65 meV per atom below the crystal.", "In r²SCAN+rVV10, a gap as narrow as this crystal's is often half the real one, or less."]}, "run_times": {"this_property": ["r²SCAN+rVV10 single point, 2 runs (4 atoms): 22 s (800 k-points) and 57 s (576 k-points) on 4 vCPUs (AMD EPYC).", "r²SCAN+rVV10 single point, 64 runs: from 15 s (4 atoms, 800 k-points) to 2.2 min (32 atoms, 72 k-points) on 16 vCPUs, summing to 45 min.", "r²SCAN DFPT permittivity and Born charges with their ground state (4 atoms, 338 k-points, further k-points of its own for the field's response): 65 s on 4 vCPUs (AMD EPYC).", "phonopy, phonon spectrum and thermal properties from given force constants (4 atoms): 2 s on 4 vCPUs (AMD EPYC).", "phonopy, phonon density of states from given force constants (4 atoms): 2 s on 4 vCPUs (AMD EPYC).", "phonopy, phonon dispersion from given force constants (4 atoms): 2 s on 4 vCPUs (AMD EPYC).", "Together these used 12 vCPU-hours."]}}